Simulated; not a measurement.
{"material": "amorphous SiO₂/largely crystalline HfO₂ with an oxide layer of 50% B and 50% V", "family": "dipole layers between amorphous silica and largely crystalline hafnia", "design": {"dopant": "B", "codopant": "V", "share": 50}, "added_cations_1e14_per_cm2": {"B": 3.63, "V": 3.63}, "method": "Learned potentials made this structure. NEP89 quenched the two films, and PET-MAD relaxed them, and then, with every mass set to 25 u, melted the middle of the stack at 5000 K, held it at 3200 K for 4.5 ps, cooled it to 1400 K in 9 ps and then to 100 K, and relaxed it. r²SCAN at 500 eV (PAW, Γ point, dipole correction) then relaxed it for up to 12 steps, towards 0.12 eV/Å. Atoms tagged 0 stayed where the potentials put them, and those tagged 2 moved as one body. The undoped stacks' and crystalline oxides' values were calculated beforehand in the DFT code, with the same PAW files. A threshold shift is the vacuum step of a blank, which is the same stack with a layer of HfO₂, less this stack's.", "check_against_measurements": "This method missed its check: for six elements, differences between mean shifts were 0.32 V off, where 0.25 was allowed and predicting no change gives 0.44. That supports a large change's direction, and not its size. The other quantities are unchecked. No measured shift was compared for B. No measured shift was compared for V.", "limits": "There is no silicon channel, gate metal or fixed charge, and the layer was put at the interface by hand. The potentials have no explicit long-range electrostatics. PET-MAD's energies favour large dipoles more than r²SCAN's do, so it probably exaggerates differences between layers. The slab's free faces can set its gap. The melt's height is fixed by an assumed volume for each oxide, which the added thickness mostly repeats.", "note": "This is one small glass. Its step scatters from glass to glass by 0.6 to 1.2 V, depending on the layer, so only the mean of many is a prediction. A state's shares are as the DFT code divides it among the atoms, and another division would give other shares.", "zero_of_the_shifts": "The blank only adds HfO₂ to HfO₂, which should shift nothing, yet its vacuum step lies 0.26 ± 0.05 V from that of the stack with no layer, for an unknown cause. So the zero of these shifts is unsure by about that much, and those from the blank were mostly more negative than the measured ones. This layer's mean shift is negative from the blank and positive from the stack with no layer, so the calculation doesn't show which way it moves a threshold.", "threshold_shift_of_all_cells_V": {"mean": -0.164, "standard_error": 0.074, "cells": 119, "mean_from_the_stack_with_no_layer": 0.111}, "r2SCAN": {"vacuum_step_hafnia_less_silica_eV": 0.036, "slab_gap_eV": 0.774, "highest_filled_state_shares": {"O": 0.97, "Si": 0.0, "Hf": 0.03, "V": 0.0, "B": 0.0}, "lowest_empty_state_shares": {"O": 0.21, "Si": 0.0, "Hf": 0.02, "V": 0.75, "B": 0.02}, "threshold_shift_V": -1.312, "largest_force_left_eV_per_angstrom": 0.717, "dopants": {"B": {"effective_coordination_number": 2.98, "oxygen_bond_angstrom": 1.378, "share_of_its_oxygens_on_Si": 0.5, "share_of_its_oxygens_on_Hf": 0.33}, "V": {"effective_coordination_number": 4.02, "oxygen_bond_angstrom": 1.733, "share_of_its_oxygens_on_Si": 0.12, "share_of_its_oxygens_on_Hf": 0.69}}, "Si_O_Si_bridges": 40, "oxygens_on_one_Si": 16, "O_O_bonds": 0}, "structure_from_the_learned_potentials": {"cell_angstrom": [10.5, 10.5, 29.0], "elements": "O O O O O O Si O Si Si Si O O O O O Si Si Si O O O O O O Si Si Si O O O Si O O O O Si O O O O Si O O O O Si Si O O Si Si O O Si O O O O O Si Si Si Si O O O Si O O O Si O O Hf O O Hf Hf Hf O O O Hf O O O O Hf O O O Hf O O Hf O O O O Hf O Hf O O Hf O O O O O O Hf Hf Hf O Hf Hf O O O Hf Hf O Hf O O O Hf O Hf O O O O O O O O Hf Hf O O Hf V B O O V B O O O O O O B O O O V O O B V O O O", "tags": "010001100100101110101101100111011110100001101111011100001100000110101010222211121121122122122121222111221222211122111111122211121211212121222211111111111111111111111111", "positions_angstrom": [[2.609, 7.785, 8.098], [6.121, 5.102, 11.136], [5.663, 5.964, 8.315], [4.306, 8.141, 6.15], [8.296, 1.01, 5.987], [7.694, 6.785, 12.387], [7.565, 0.197, 11.371], [8.242, 5.737, 7.31], [5.286, 4.387, 8.249], [10.374, 4.591, 11.616], [10.488, 8.053, 6.264], [6.395, 3.799, 7.24], [3.446, 5.636, 11.418], [2.153, 3.563, 5.53], [5.05, 3.443, 9.534], [0.827, 9.643, 9.583], [2.124, 6.585, 11.67], [8.825, 5.439, 5.824], [1.265, 8.159, 8.988], [3.838, 4.085, 7.587], [4.138, 1.272, 9.402], [4.188, 7.425, 15.059], [0.274, 1.742, 5.82], [7.201, 1.346, 12.51], [7.272, 10.401, 20.209], [6.728, 1.001, 6.317], [0.624, 3.317, 6.064], [1.65, 5.106, 16.423], [7.673, 6.722, 9.678], [9.011, 0.315, 10.598], [6.477, 1.127, 7.945], [5.469, 0.439, 9.001], [0.82, 5.78, 12.253], [6.346, 0.163, 10.317], [5.107, 4.903, 13.503], [6.797, 8.0, 7.334], [1.071, 3.217, 9.16], [1.538, 8.068, 5.746], [9.853, 0.628, 8.014], [2.889, 5.972, 6.075], [6.051, 10.086, 5.893], [4.029, 8.068, 13.546], [2.651, 3.096, 9.448], [4.785, 4.361, 5.17], [4.36, 9.59, 13.997], [1.552, 7.288, 10.327], [4.732, 4.78, 11.915], [10.285, 0.413, 9.542], [9.567, 6.902, 5.526], [0.541, 4.348, 10.165], [6.821, 8.043, 12.871], [7.566, 5.865, 11.068], [9.976, 4.324, 5.494], [4.895, 9.647, 8.215], [7.15, 6.618, 8.127], [6.222, 2.207, 5.333], [6.594, 0.613, 15.074], [2.675, 7.648, 12.772], [7.487, 4.775, 5.061], [0.604, 3.731, 7.619], [3.409, 4.463, 6.053], [5.507, 8.925, 6.896], [6.265, 3.812, 5.619], [6.392, 1.729, 13.874], [5.265, 7.705, 12.512], [0.049, 7.833, 7.916], [6.727, 3.282, 14.246], [2.859, 7.511, 6.515], [8.823, 4.883, 11.238], [9.984, 9.557, 5.915], [7.504, 9.305, 12.16], [9.77, 0.587, 6.408], [8.855, 3.739, 21.925], [1.862, 8.99, 21.932], [7.106, 10.403, 22.41], [3.606, 1.344, 23.939], [10.413, 0.32, 20.315], [5.425, 9.305, 15.697], [0.162, 9.61, 18.754], [5.357, 2.491, 23.513], [9.736, 7.542, 14.761], [7.126, 5.555, 20.282], [3.611, 9.035, 23.89], [9.058, 3.893, 17.045], [5.538, 4.916, 18.208], [1.859, 6.268, 22.122], [7.108, 6.594, 23.934], [3.558, 5.495, 20.34], [7.107, 5.153, 22.409], [1.858, 3.74, 21.928], [1.943, 0.507, 18.436], [5.361, 3.737, 21.926], [3.607, 10.403, 22.414], [0.133, 5.749, 20.248], [8.857, 8.988, 21.928], [4.661, 6.123, 16.608], [0.109, 6.594, 23.937], [5.356, 1.016, 22.125], [7.108, 1.345, 23.935], [1.083, 6.085, 15.215], [0.34, 2.795, 14.542], [9.311, 8.208, 19.131], [8.857, 2.491, 23.51], [3.609, 3.786, 23.884], [0.538, 9.462, 16.573], [1.86, 7.739, 23.514], [1.858, 1.018, 22.124], [0.107, 1.346, 23.937], [3.61, 6.592, 23.935], [3.903, 6.909, 18.29], [8.453, 5.84, 17.715], [1.296, 5.733, 17.842], [0.108, 10.405, 22.413], [3.608, 5.153, 22.408], [8.217, 0.565, 16.447], [7.348, 2.712, 17.143], [5.951, 2.988, 18.479], [5.286, 6.269, 19.738], [9.262, 10.436, 14.678], [9.252, 5.395, 15.353], [4.432, 10.188, 19.583], [5.358, 7.74, 23.51], [1.858, 2.491, 23.512], [0.107, 9.036, 23.888], [8.871, 6.419, 19.666], [0.687, 3.776, 16.298], [9.555, 3.362, 18.843], [8.858, 1.015, 22.122], [1.934, 6.488, 19.545], [5.356, 8.988, 21.925], [7.89, 7.137, 16.065], [6.313, 8.024, 19.422], [5.358, 6.265, 22.12], [7.055, 2.396, 19.916], [7.105, 9.036, 23.885], [2.43, 3.259, 13.911], [7.108, 3.787, 23.886], [1.232, 1.079, 14.705], [0.105, 3.787, 23.883], [0.108, 5.155, 22.41], [8.858, 7.74, 23.513], [8.859, 6.267, 22.122], [1.592, 8.347, 19.244], [8.957, 1.796, 19.929], [10.368, 9.258, 15.07], [6.084, 4.504, 14.406], [3.848, 9.974, 16.784], [6.09, 7.656, 16.797], [6.137, 9.691, 19.233], [10.254, 6.279, 15.058], [0.509, 1.829, 9.8], [6.431, 10.301, 17.607], [3.2, 4.84, 16.196], [2.382, 0.781, 12.661], [9.156, 0.705, 18.185], [1.1, 9.478, 13.763], [1.604, 0.247, 13.695], [6.912, 8.195, 14.474], [4.745, 1.727, 13.844], [6.348, 5.324, 15.474], [3.347, 2.249, 13.006], [4.28, 1.978, 18.053], [8.452, 8.98, 16.527], [3.913, 2.614, 9.474], [3.548, 0.41, 18.181], [10.356, 3.414, 12.733], [4.13, 3.214, 11.794], [9.239, 2.303, 15.632]]}, "structure_after_r2SCAN": {"cell_angstrom": [10.5, 10.5, 29.0], "elements": "O O O O O O Si O Si Si Si O O O O O Si Si Si O O O O O O Si Si Si O O O Si O O O O Si O O O O Si O O O O Si Si O O Si Si O O Si O O O O O Si Si Si Si O O O Si O O O Si O O Hf O O Hf Hf Hf O O O Hf O O O O Hf O O O Hf O O Hf O O O O Hf O Hf O O Hf O O O O O O Hf Hf Hf O Hf Hf O O O Hf Hf O Hf O O O Hf O Hf O O O O O O O O Hf Hf O O Hf V B O O V B O O O O O O B O O O V O O B V O O O", "tags": "010001100100101110101101100111011110100001101111011100001100000110101010222211121121122122122121222111221222211122111111122211121211212121222211111111111111111111111111", "positions_angstrom": [[2.609, 7.785, 8.098], [6.207, 5.226, 11.106], [5.663, 5.964, 8.315], [4.306, 8.141, 6.15], [8.296, 1.01, 5.987], [7.786, 7.011, 12.27], [7.545, 0.459, 11.271], [8.242, 5.737, 7.31], [5.286, 4.387, 8.249], [10.449, 4.656, 11.652], [10.488, 8.053, 6.264], [6.395, 3.799, 7.24], [3.527, 5.762, 11.411], [2.153, 3.563, 5.53], [5.076, 3.457, 9.539], [0.793, 9.662, 9.583], [2.2, 6.697, 11.674], [8.825, 5.439, 5.824], [1.262, 8.187, 8.987], [3.838, 4.085, 7.587], [4.069, 1.338, 9.269], [4.415, 7.819, 14.912], [0.274, 1.742, 5.82], [7.134, 1.66, 12.322], [7.532, 10.979, 19.96], [6.728, 1.001, 6.317], [0.624, 3.317, 6.064], [1.91, 5.456, 16.202], [7.748, 6.755, 9.632], [8.987, 0.572, 10.506], [6.477, 1.127, 7.945], [5.415, 0.482, 8.97], [0.908, 5.863, 12.242], [6.264, 0.27, 10.306], [5.241, 5.277, 13.491], [6.797, 8.0, 7.334], [1.106, 3.274, 9.173], [1.538, 8.068, 5.746], [9.853, 0.628, 8.014], [2.889, 5.972, 6.075], [6.051, 10.086, 5.893], [4.152, 8.368, 13.38], [2.684, 3.251, 9.542], [4.785, 4.361, 5.17], [4.48, 9.92, 13.759], [1.582, 7.344, 10.323], [4.836, 4.963, 11.938], [10.31, 0.48, 9.529], [9.567, 6.902, 5.526], [0.503, 4.385, 10.155], [6.933, 8.297, 12.694], [7.658, 5.965, 11.057], [9.976, 4.324, 5.494], [4.895, 9.647, 8.215], [7.15, 6.618, 8.127], [6.222, 2.207, 5.333], [6.864, 0.969, 14.853], [2.78, 7.839, 12.691], [7.487, 4.775, 5.061], [0.604, 3.731, 7.619], [3.409, 4.463, 6.053], [5.507, 8.925, 6.896], [6.265, 3.812, 5.619], [6.447, 2.11, 13.74], [5.374, 7.997, 12.331], [0.049, 7.833, 7.916], [6.888, 3.643, 14.069], [2.859, 7.511, 6.515], [8.886, 4.981, 11.345], [9.984, 9.557, 5.915], [7.648, 9.573, 12.058], [9.77, 0.587, 6.408], [9.072, 4.335, 21.709], [2.079, 9.586, 21.716], [7.322, 11.0, 22.194], [3.822, 1.94, 23.723], [10.686, 0.867, 20.113], [5.644, 9.705, 15.449], [0.504, 10.138, 18.599], [5.574, 3.087, 23.297], [10.028, 7.984, 14.523], [7.344, 6.075, 20.075], [3.827, 9.632, 23.674], [9.317, 4.469, 16.911], [5.796, 5.429, 18.061], [2.075, 6.864, 21.906], [7.325, 7.191, 23.718], [3.78, 6.036, 20.122], [7.324, 5.75, 22.193], [2.074, 4.337, 21.712], [2.227, 1.017, 18.184], [5.577, 4.333, 21.71], [3.823, 10.999, 22.198], [0.279, 6.358, 20.012], [9.074, 9.584, 21.712], [4.932, 6.544, 16.453], [0.325, 7.191, 23.72], [5.572, 1.613, 21.908], [7.324, 1.942, 23.719], [1.35, 6.5, 15.047], [0.578, 2.798, 14.501], [9.536, 8.835, 18.785], [9.073, 3.088, 23.294], [3.825, 4.382, 23.668], [0.946, 9.68, 16.451], [2.076, 8.336, 23.298], [2.074, 1.614, 21.908], [0.323, 1.942, 23.721], [3.826, 7.189, 23.719], [4.2, 7.441, 18.069], [8.703, 6.419, 17.574], [1.531, 6.077, 17.629], [0.324, 11.001, 22.197], [3.824, 5.75, 22.192], [8.467, 1.235, 16.247], [7.566, 3.21, 17.06], [6.193, 3.514, 18.403], [5.518, 6.823, 19.559], [10.03, 11.4, 14.786], [9.494, 5.905, 15.213], [4.731, 10.612, 19.292], [5.575, 8.336, 23.294], [2.074, 3.087, 23.296], [0.323, 9.632, 23.672], [9.027, 7.119, 19.532], [0.951, 4.123, 16.044], [9.862, 3.825, 18.641], [9.074, 1.611, 21.906], [2.121, 6.922, 19.32], [5.572, 9.585, 21.709], [8.179, 7.582, 15.841], [6.712, 8.499, 19.258], [5.575, 6.862, 21.904], [7.339, 2.954, 19.803], [7.322, 9.633, 23.669], [2.457, 3.735, 13.662], [7.324, 4.384, 23.67], [2.164, 1.466, 14.618], [0.321, 4.384, 23.667], [0.324, 5.752, 22.194], [9.075, 8.336, 23.297], [9.075, 6.863, 21.906], [1.857, 8.795, 19.06], [9.21, 2.286, 19.71], [10.56, 9.692, 15.083], [6.294, 4.876, 14.306], [4.15, 10.484, 16.537], [6.4, 8.124, 16.597], [6.457, 10.163, 18.994], [10.535, 6.728, 14.865], [0.637, 1.837, 9.743], [6.787, 10.711, 17.384], [3.482, 5.25, 16.035], [2.6, 1.05, 12.404], [9.481, 1.176, 17.928], [1.289, 9.905, 13.73], [2.055, 0.523, 13.593], [7.072, 8.505, 14.28], [4.826, 2.104, 14.018], [6.664, 5.714, 15.33], [3.404, 2.52, 13.086], [4.572, 2.463, 17.892], [8.851, 9.571, 15.972], [3.907, 2.677, 9.467], [3.845, 0.897, 17.945], [10.482, 3.448, 12.729], [4.367, 3.372, 11.898], [9.324, 2.991, 15.495]]}, "run_times": ["melt and quench of 2 cells with the learned potential PET-MAD, 64 runs (168 atoms): 3,073 to 8,856 s each on 4 vCPUs (AMD EPYC, Intel Xeon).", "r²SCAN relaxation, 128 runs (168 atoms): 133 to 904 s each on 16 vCPUs (AMD EPYC, Intel Xeon).", "HSE06 single point, 4 runs (168 atoms): 426 to 1,150 s each on 16 vCPUs (AMD EPYC, Intel Xeon)."]}